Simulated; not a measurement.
{"formula": "SbO(SO4)", "space_group": "P-1", "property": "phonon spectrum", "method": {"name": "harmonic phonons by finite displacements in r²SCAN", "program": "Our DFT code for the forces and phonopy 4.13 for the interpolation, with our own scripts for the force constants and sums", "known_error": "In our tests of r²SCAN, 11 of 136 crystals with a measured structure had an imaginary mode, and in 7 crystals whose lowest mode was at 20i to 73i cm⁻¹, VASP's lay within 9 cm⁻¹ of it."}, "notes": ["The force constants are from frozen waves at 8 distinct wavevectors, on a superlattice that is at least 10 Å across.", "The LO–TO splitting is from Born charges and ε∞ found by perturbation theory in our DFT code with r²SCAN.", "The optical frequencies at Γ are without the shift of the longitudinal modes.", "The zone's boundary is listed only where a wave doubles the cell.", "The dispersion's lines are in the reciprocal axes of the conventional cell, and run from Γ up to the wave that doubles the primitive cell. A point with * is interpolated, which is least sure for the lowest branches, and can make a real mode imaginary. At ζ = 0 the longitudinal modes have their shift for that direction.", "A negative frequency is an imaginary one.", "Wavevectors q are in the reciprocal axes of the conventional cell.", "The values leave out spin–orbit coupling.", "The remaining notes are on the crystal's structure and ground state.", "The gap in r²SCAN is typically 20 to 30% too narrow, by our tests."], "caution": "Some of these results are doubtful; see the notes after them.", "structure": {"cell": {"a": 5.172, "b": 5.684, "c": 7.596, "alpha": 67.92, "beta": 70.12, "gamma": 87.89}, "sites": [["Sb", "1a", 0, 0, 0], ["Sb", "1b", 0, 0, 0.5], ["S", "2i", 0.4087, 0.6263, 0.2353], ["O", "2i", 0.0981, 0.9508, 0.758], ["O", "2i", 0.3073, 0.77, 0.0644], ["O", "2i", 0.2821, 0.3309, 0.8555], ["O", "2i", 0.3072, 0.7179, 0.4006], ["O", "2i", 0.3337, 0.3542, 0.3036]], "relaxed_in": "r²SCAN", "starting_structure": "a calculated one from the Alexandria database"}, "values": {"has_imaginary_modes": true, "most_imaginary_frequency_cm-1": -77, "most_imaginary_at": "q = (0, 1/2, 0)", "highest_frequency_cm-1": 1267, "optical_frequencies_at_gamma_cm-1": [47, 78, 88, 91, 101, 119, 130, 134, 184, 185, 200, 201, 219, 252, 257, 267, 273, 290, 312, 408, 409, 467, 469, 563, 567, 599, 613, 616, 623, 706, 718, 969, 981, 994, 1002, 1067, 1123, 1146, 1164], "highest_longitudinal_frequency_at_gamma_cm-1": 1258, "frequencies_at_zone_boundary_cm-1": {"q = (0, 1/2, 0)": [-77, 21, 42, 65, 75, 84, 94, 103, 108, 123, 134, 174, 177, 200, 209, 222, 253, 263, 279, 292, 302, 334, 401, 416, 466, 474, 566, 568, 598, 617, 621, 621, 715, 717, 972, 985, 998, 1003, 1074, 1110, 1139, 1267], "q = (1/2, 1/2, 0)": [-59, 40, 54, 67, 87, 93, 103, 110, 119, 130, 148, 172, 180, 203, 204, 241, 253, 257, 260, 272, 292, 313, 399, 417, 469, 477, 562, 569, 605, 615, 617, 623, 704, 718, 980, 990, 1010, 1064, 1076, 1084, 1151, 1216], "q = (0, 1/2, 1/2)": [-49, 46, 70, 72, 92, 93, 113, 120, 120, 130, 150, 183, 184, 191, 201, 236, 243, 253, 259, 287, 293, 330, 404, 412, 469, 470, 564, 567, 604, 611, 621, 624, 668, 789, 974, 977, 994, 1000, 1084, 1093, 1156, 1236], "q = (1/2, 1/2, 1/2)": [-40, 44, 58, 80, 94, 97, 114, 124, 134, 143, 151, 158, 169, 194, 204, 234, 237, 254, 265, 287, 288, 334, 404, 409, 464, 474, 567, 571, 604, 606, 619, 629, 634, 788, 985, 987, 1009, 1042, 1074, 1093, 1145, 1211], "q = (1/2, 0, 0)": [-6, 39, 56, 65, 74, 89, 108, 111, 111, 135, 142, 171, 189, 194, 221, 241, 251, 267, 276, 278, 290, 329, 405, 410, 465, 475, 566, 566, 601, 612, 616, 627, 707, 718, 983, 990, 1003, 1062, 1073, 1141, 1154, 1174], "q = (1/2, 0, 1/2)": [20, 51, 71, 76, 83, 116, 116, 118, 135, 141, 152, 164, 170, 195, 200, 235, 245, 252, 262, 288, 295, 344, 403, 412, 466, 467, 561, 570, 604, 617, 618, 621, 636, 790, 977, 993, 1010, 1056, 1075, 1121, 1140, 1171], "q = (0, 0, 1/2)": [24, 54, 68, 80, 82, 86, 97, 117, 124, 125, 152, 179, 193, 206, 210, 223, 237, 251, 268, 300, 302, 330, 404, 412, 463, 471, 565, 565, 609, 609, 616, 621, 664, 794, 967, 993, 998, 1000, 1110, 1140, 1149, 1168]}, "dispersion_cm-1": {"(ζ, 0, 0)": {"ζ = 0": [0, 0, 0, 47, 78, 89, 91, 101, 123, 130, 134, 184, 192, 201, 210, 252, 257, 267, 271, 290, 297, 346, 408, 409, 469, 476, 564, 567, 600, 613, 616, 623, 706, 718, 969, 984, 1002, 1024, 1123, 1139, 1164, 1168], "ζ = 1/4*": [30, 40, 49, 51, 83, 86, 106, 116, 118, 121, 138, 173, 193, 204, 217, 232, 253, 259, 273, 290, 294, 339, 407, 409, 467, 475, 565, 567, 600, 612, 614, 627, 707, 718, 979, 988, 997, 1039, 1103, 1141, 1157, 1173], "ζ = 1/2": [-6, 39, 56, 65, 74, 89, 108, 111, 111, 135, 142, 171, 189, 194, 221, 241, 251, 267, 276, 278, 290, 329, 405, 410, 465, 475, 566, 566, 601, 612, 616, 627, 707, 718, 983, 990, 1003, 1062, 1073, 1141, 1154, 1174]}, "(0, ζ, 0)": {"ζ = 0": [0, 0, 0, 49, 88, 91, 101, 103, 128, 130, 152, 184, 186, 201, 201, 233, 254, 257, 267, 290, 303, 363, 408, 409, 469, 470, 564, 567, 599, 613, 617, 623, 706, 718, 969, 987, 1000, 1002, 1069, 1123, 1164, 1260], "ζ = 1/4*": [-26, 27, 35, 64, 83, 93, 97, 105, 119, 124, 136, 178, 184, 197, 202, 231, 250, 257, 269, 289, 304, 353, 403, 414, 466, 473, 563, 569, 599, 615, 618, 623, 710, 718, 973, 984, 992, 1009, 1070, 1118, 1151, 1264], "ζ = 1/2": [-77, 21, 42, 65, 75, 84, 94, 103, 108, 123, 134, 174, 177, 200, 209, 222, 253, 263, 279, 292, 302, 334, 401, 416, 466, 474, 566, 568, 598, 617, 621, 621, 715, 717, 972, 985, 998, 1003, 1074, 1110, 1139, 1267]}, "(0, 0, ζ)": {"ζ = 0": [0, 0, 0, 47, 82, 90, 91, 101, 130, 132, 175, 184, 189, 201, 209, 224, 252, 257, 267, 279, 290, 343, 408, 409, 467, 469, 563, 567, 603, 613, 616, 623, 706, 766, 969, 991, 997, 1002, 1123, 1126, 1155, 1164], "ζ = 1/4*": [31, 37, 50, 73, 83, 84, 94, 104, 120, 132, 166, 181, 195, 200, 208, 224, 246, 252, 266, 291, 295, 337, 405, 412, 465, 470, 564, 566, 605, 610, 618, 622, 683, 782, 968, 988, 998, 1004, 1115, 1134, 1152, 1166], "ζ = 1/2": [24, 54, 68, 80, 82, 86, 97, 117, 124, 125, 152, 179, 193, 206, 210, 223, 237, 251, 268, 300, 302, 330, 404, 412, 463, 471, 565, 565, 609, 609, 616, 621, 664, 794, 967, 993, 998, 1000, 1110, 1140, 1149, 1168]}}, "density_of_states": {"bin_width_cm-1": 100, "percent_of_modes": [13, 18, 17, 3, 9, 5, 11, 3, 0, 6, 6, 5, 1], "percent_imaginary": 1.4}, "mean_frequency_cm-1": null, "zero_point_energy_meV_per_atom": null, "vibrational_entropy_J_per_K_mol_atoms": null, "isochoric_heat_capacity_J_per_K_mol_atoms": null}, "ground_state": {"method": "r²SCAN", "program": "our DFT code", "energy_above_hull_meV_per_atom": 64, "magnetic_order": "none"}, "notes_on_the_results": {"notes": ["There are imaginary modes at 5 of the 8 wavevectors that were calculated. The lowest calculated mode is 77i cm⁻¹ at q = (0, 1/2, 0). It has 59% of its kinetic energy on O, 23% on Sb and 18% on S. O moves furthest. So the crystal would distort at 0 K, unless zero-point motion prevents it. Heat can make such a structure stable, which harmonic phonons can't show.", "The sums over the modes don't count as values, since they need every mode to be real. With every imaginary mode, which is 1.4% of all, taken as a real one of the same size, the sums over the zone give a mean frequency of 453 cm⁻¹, a zero-point energy of 84.2 meV per atom, and at 298 K an entropy of 20.8 and a heat capacity of 17.0 J/(K·mol of atoms). The lowest gap in the spectrum runs from 368 to 399 cm⁻¹."]}, "run_times": {"this_property": ["Our DFT code, r²SCAN single point, 207 runs: from 8 s (14 atoms, 128 k-points) to 22 s (28 atoms, 64 k-points) on 16 vCPUs, summing to 52 min.", "Our DFT code, r²SCAN DFPT permittivity and Born charges with their ground state (14 atoms, 84 k-points, further k-points of its own for the field's response): 46 s on 16 vCPUs (AMD EPYC).", "phonopy, phonon spectrum and thermal properties from given force constants (14 atoms): 6 s on 4 vCPUs (AMD EPYC).", "phonopy, phonon density of states from given force constants (14 atoms): 3 s on 4 vCPUs (AMD EPYC).", "phonopy, phonon dispersion from given force constants (14 atoms): 2 s on 4 vCPUs (AMD EPYC).", "Together these used 14 vCPU-hours."]}}